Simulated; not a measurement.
{"material": "amorphous SiO₂/largely crystalline HfO₂ with an oxide layer of 75% Dy and 25% B", "family": "dipole layers between amorphous silica and largely crystalline hafnia", "design": {"dopant": "Dy", "codopant": "B", "share": 25}, "added_cations_1e14_per_cm2": {"B": 1.81, "Dy": 5.44}, "method": "Learned potentials made this structure. NEP89 quenched the two films, and PET-MAD relaxed them, and then, with every mass set to 25 u, melted the middle of the stack at 5000 K, held it at 3200 K for 4.5 ps, cooled it to 1400 K in 9 ps and then to 100 K, and relaxed it. r²SCAN in our DFT code at 500 eV (PAW, Γ point, dipole correction) then relaxed it for up to 12 steps, towards 0.12 eV/Å. Atoms tagged 0 stayed where the potentials put them, and those tagged 2 moved as one body. The undoped stacks' and crystalline oxides' values were calculated beforehand in our DFT code, with the same PAW files. A threshold shift is the vacuum step of a blank, which is the same stack with a layer of HfO₂, less this stack's. The learned potential is poor for open 4f shells, so it melted Y in place of Dy, and only the DFT relaxation tells the two apart. There Dy is trivalent, with its 4f electrons held in the core, so their levels are left out of the gap.", "check_against_measurements": "This method missed its check: for six elements, differences between mean shifts were 0.32 V off, where 0.25 was allowed and predicting no change gives 0.44. That supports a large change's direction, and not its size. The other quantities are unchecked. No measured shift was compared for B. Measured with Dy alone, in other stacks: about −0.25 V from a 1 nm cap, of which an unknown share reached the interface (Van Elshocht et al., Journal of Vacuum Science and Technology B 27, 209, 2009).", "limits": "There is no silicon channel, gate metal or fixed charge, and the layer was put at the interface by hand. The potentials have no explicit long-range electrostatics. PET-MAD's energies favour large dipoles more than r²SCAN's do, so it probably exaggerates differences between layers. The slab's free faces can set its gap. The melt's height is fixed by an assumed volume for each oxide, which the added thickness mostly repeats.", "note": "This is one small glass. Its step scatters from glass to glass by 0.6 to 1.2 V, depending on the layer, so only the mean of many is a prediction. A state's shares are as our DFT code divides it among the atoms, and another division would give other shares.", "caution": "Some of these results are doubtful; see the notes after them.", "zero_of_the_shifts": "The blank only adds HfO₂ to HfO₂, which should shift nothing, yet its vacuum step lies 0.26 ± 0.05 V from that of the stack with no layer, for an unknown cause. So the zero of these shifts is unsure by about that much, and those from the blank were mostly more negative than the measured ones. This layer's mean shift is negative from the blank and positive from the stack with no layer, so the calculation doesn't show which way it moves a threshold.", "threshold_shift_of_all_cells_V": {"mean": -0.259, "standard_error": 0.069, "cells": 128, "mean_from_the_stack_with_no_layer": 0.006}, "r2SCAN": {"vacuum_step_hafnia_less_silica_eV": -2.117, "slab_gap_eV": 3.987, "highest_filled_state_shares": {"O": 0.95, "Si": 0.02, "Hf": 0.01, "Dy": 0.03, "B": 0.0}, "lowest_empty_state_shares": {"O": 0.4, "Si": 0.0, "Hf": 0.6, "Dy": 0.0, "B": 0.0}, "threshold_shift_V": 0.194, "largest_force_left_eV_per_angstrom": 0.053, "dopants": {"B": {"effective_coordination_number": 2.88, "oxygen_bond_angstrom": 1.387, "share_of_its_oxygens_on_Si": 0.0, "share_of_its_oxygens_on_Hf": 0.67}, "Dy": {"effective_coordination_number": 5.19, "oxygen_bond_angstrom": 2.269, "share_of_its_oxygens_on_Si": 0.32, "share_of_its_oxygens_on_Hf": 0.6}}, "Si_O_Si_bridges": 45, "oxygens_on_one_Si": 6, "O_O_bonds": 0}, "structure_from_the_learned_potentials": {"cell_angstrom": [10.5, 10.5, 29.0], "elements": "O O O O O Si O Si O O O O Si O Si O Si O Si O O O O Si O Si Si Si O Si O O O Si O Si Si O Si Si O O Si O O Si O Si O O O O O O O Si Si O O O O Si O O O O O O Si O O Si O O O O Hf O Hf Hf Hf Hf O O O O O O O Hf O O O O O O Hf O Hf Hf O O O O O O Hf O O O O Hf O Hf O O O Hf O Hf O O O O Hf O O O O O Hf Hf Hf O O Hf Hf O O Hf O Hf Hf Hf O O O O Dy O Dy O O Dy O O O B Dy B O Dy O Dy", "tags": "11101000101010011001111111101001000111111101001000110011101000000100001011211122222121222121112122121111212211212121222222112212221211111211211211111111111111111111", "positions_angstrom": [[4.261, 1.736, 10.481], [2.627, 7.719, 9.874], [3.342, 6.324, 11.873], [7.817, 4.798, 7.985], [8.314, 3.585, 15.599], [1.522, 1.25, 6.234], [5.402, 3.393, 7.728], [4.64, 0.647, 6.366], [10.45, 2.618, 14.737], [2.52, 8.545, 5.414], [3.856, 4.706, 9.75], [1.077, 5.396, 6.715], [4.494, 0.456, 9.49], [9.558, 6.74, 7.946], [8.636, 4.002, 6.829], [9.494, 1.185, 9.503], [2.877, 7.827, 11.483], [3.071, 0.876, 6.12], [10.462, 2.067, 8.588], [4.099, 8.785, 11.977], [3.882, 0.098, 18.274], [7.914, 6.753, 10.038], [3.695, 1.408, 13.217], [7.002, 1.196, 12.742], [8.087, 0.976, 11.603], [0.122, 9.194, 12.387], [8.967, 2.17, 15.102], [1.106, 8.886, 6.132], [5.979, 2.395, 12.432], [4.436, 5.568, 5.733], [0.708, 10.421, 5.672], [0.885, 2.99, 9.536], [4.964, 9.688, 5.732], [10.241, 6.297, 6.527], [1.336, 2.779, 5.629], [5.613, 9.292, 11.728], [3.078, 4.881, 11.188], [0.122, 0.19, 11.688], [4.363, 2.266, 12.047], [9.596, 1.301, 11.141], [1.447, 4.765, 11.23], [9.623, 4.924, 9.892], [2.011, 4.146, 6.261], [1.496, 8.373, 12.078], [1.316, 8.785, 7.758], [4.153, 4.334, 8.213], [2.338, 5.313, 16.539], [5.995, 3.208, 6.204], [0.04, 7.7, 5.749], [4.352, 5.691, 7.354], [9.357, 8.407, 11.691], [4.06, 7.781, 17.791], [7.597, 3.036, 6.098], [9.241, 5.176, 5.86], [3.057, 10.203, 9.335], [0.192, 3.96, 10.612], [8.107, 7.341, 11.584], [9.753, 3.099, 7.57], [6.674, 8.111, 11.764], [5.626, 4.54, 5.339], [3.855, 8.33, 7.653], [4.02, 8.399, 6.024], [4.667, 7.1, 5.287], [5.421, 1.825, 5.6], [1.115, 1.322, 7.779], [5.599, 10.056, 10.288], [2.792, 3.655, 7.614], [5.012, 0.698, 7.95], [2.661, 8.774, 8.676], [3.067, 4.83, 5.219], [3.745, 3.757, 12.118], [8.626, 5.834, 8.915], [4.685, 9.304, 15.963], [3.798, 2.574, 18.135], [2.161, 1.984, 23.779], [5.676, 1.614, 16.35], [3.93, 9.256, 19.709], [1.974, 0.934, 16.394], [7.41, 8.382, 23.352], [2.159, 5.796, 22.257], [0.41, 8.383, 23.355], [0.41, 3.131, 23.355], [7.41, 6.909, 21.964], [9.074, 0.234, 20.087], [0.409, 9.633, 21.77], [0.287, 2.784, 17.935], [0.411, 1.66, 21.965], [5.661, 7.237, 23.779], [0.411, 4.383, 21.772], [5.822, 6.643, 18.191], [9.158, 9.676, 23.726], [9.018, 1.04, 16.312], [0.411, 5.456, 18.217], [2.369, 8.434, 16.43], [9.159, 1.984, 23.778], [9.166, 2.934, 19.886], [3.911, 8.382, 23.356], [7.409, 1.659, 21.964], [5.539, 1.436, 18.494], [5.659, 5.795, 22.257], [7.44, 5.225, 18.15], [2.075, 2.952, 19.871], [5.621, 5.493, 20.015], [9.17, 8.173, 19.873], [2.16, 7.235, 23.781], [2.154, 8.207, 19.618], [5.659, 0.546, 22.254], [9.16, 7.235, 23.78], [7.462, 7.839, 18.052], [2.337, 5.547, 19.892], [3.908, 4.381, 21.773], [0.364, 9.301, 19.683], [7.409, 9.632, 21.769], [1.978, 6.904, 18.021], [3.908, 9.632, 21.771], [2.085, 0.21, 20.121], [2.157, 9.677, 23.729], [2.159, 0.546, 22.255], [0.41, 6.91, 21.966], [9.16, 0.547, 22.253], [5.66, 1.986, 23.779], [5.659, 4.427, 23.731], [0.268, 0.153, 18.207], [9.138, 5.486, 20.098], [7.41, 3.131, 23.355], [3.91, 1.659, 21.966], [7.812, 1.402, 14.158], [3.91, 6.908, 21.968], [7.408, 4.382, 21.772], [2.157, 4.426, 23.732], [7.382, 4.016, 19.741], [9.16, 5.796, 22.256], [7.395, 9.249, 19.662], [7.313, 2.63, 18.156], [5.67, 0.188, 20.153], [2.106, 1.388, 18.384], [3.853, 4.078, 19.642], [9.159, 4.425, 23.728], [5.639, 8.158, 19.756], [9.077, 1.468, 18.41], [5.66, 9.677, 23.728], [0.4, 4.074, 19.682], [9.137, 6.656, 18.326], [3.91, 3.131, 23.356], [9.414, 6.094, 16.301], [8.224, 6.352, 12.838], [0.252, 8.004, 17.891], [6.132, 10.317, 12.947], [7.935, 6.853, 14.934], [7.272, 0.066, 18.111], [0.156, 4.308, 16.178], [9.946, 2.85, 11.584], [8.383, 8.832, 15.5], [3.696, 1.608, 15.33], [6.185, 6.162, 16.14], [5.587, 2.933, 19.932], [4.09, 3.859, 15.685], [3.577, 4.723, 16.582], [6.88, 10.202, 15.87], [3.738, 8.605, 16.601], [4.352, 5.041, 17.761], [6.355, 3.94, 16.4], [0.118, 9.402, 13.969], [0.354, 9.717, 16.006]]}, "structure_after_r2SCAN": {"cell_angstrom": [10.5, 10.5, 29.0], "elements": "O O O O O Si O Si O O O O Si O Si O Si O Si O O O O Si O Si Si Si O Si O O O Si O Si Si O Si Si O O Si O O Si O Si O O O O O O O Si Si O O O O Si O O O O O O Si O O Si O O O O Hf O Hf Hf Hf Hf O O O O O O O Hf O O O O O O Hf O Hf Hf O O O O O O Hf O O O O Hf O Hf O O O Hf O Hf O O O O Hf O O O O O Hf Hf Hf O O Hf Hf O O Hf O Hf Hf Hf O O O O Dy O Dy O O Dy O O O B Dy B O Dy O Dy", "tags": "11101000101010011001111111101001000111111101001000110011101000000100001011211122222121222121112122121111212211212121222222112212221211111211211211111111111111111111", "positions_angstrom": [[4.142, 1.78, 10.365], [2.576, 7.692, 9.846], [3.226, 6.302, 11.879], [7.817, 4.798, 7.985], [7.908, 3.363, 15.522], [1.522, 1.25, 6.234], [5.402, 3.393, 7.728], [4.64, 0.647, 6.366], [10.046, 2.426, 14.577], [2.52, 8.545, 5.414], [3.804, 4.719, 9.749], [1.077, 5.396, 6.715], [4.422, 0.472, 9.447], [9.558, 6.74, 7.946], [8.636, 4.002, 6.829], [9.43, 1.198, 9.448], [2.724, 7.782, 11.458], [3.071, 0.876, 6.12], [10.462, 2.067, 8.588], [3.922, 8.763, 11.954], [3.325, -0.159, 18.032], [7.774, 6.723, 9.945], [3.467, 1.307, 13.028], [6.803, 1.083, 12.596], [7.962, 0.913, 11.528], [-0.076, 9.124, 12.243], [8.59, 1.978, 15.002], [1.106, 8.886, 6.132], [5.81, 2.298, 12.302], [4.436, 5.568, 5.733], [0.708, 10.421, 5.672], [0.85, 2.981, 9.567], [4.964, 9.688, 5.732], [10.241, 6.297, 6.527], [1.336, 2.779, 5.629], [5.436, 9.205, 11.656], [2.998, 4.862, 11.174], [-0.002, 0.132, 11.586], [4.194, 2.226, 11.95], [9.477, 1.269, 11.081], [1.369, 4.726, 11.272], [9.593, 4.954, 9.929], [2.011, 4.146, 6.261], [1.312, 8.296, 12.006], [1.316, 8.785, 7.758], [4.153, 4.334, 8.213], [1.839, 5.085, 16.305], [5.995, 3.208, 6.204], [0.04, 7.7, 5.749], [4.352, 5.691, 7.354], [9.179, 8.358, 11.508], [3.537, 7.563, 17.47], [7.597, 3.036, 6.098], [9.241, 5.176, 5.86], [3.0, 10.207, 9.324], [0.118, 3.935, 10.632], [7.944, 7.285, 11.481], [9.753, 3.099, 7.57], [6.485, 8.014, 11.7], [5.626, 4.54, 5.339], [3.855, 8.33, 7.653], [4.02, 8.399, 6.024], [4.667, 7.1, 5.287], [5.421, 1.825, 5.6], [1.115, 1.322, 7.779], [5.488, 10.047, 10.274], [2.792, 3.655, 7.614], [5.012, 0.698, 7.95], [2.661, 8.774, 8.676], [3.067, 4.83, 5.219], [3.66, 3.737, 12.106], [8.626, 5.834, 8.915], [4.097, 9.172, 15.675], [3.237, 2.317, 17.879], [1.579, 1.65, 23.538], [5.17, 1.401, 16.128], [3.373, 8.99, 19.46], [1.416, 0.692, 16.187], [6.828, 8.048, 23.111], [1.577, 5.462, 22.016], [-0.172, 8.049, 23.114], [-0.172, 2.797, 23.113], [6.829, 6.575, 21.723], [8.479, -0.06, 19.856], [-0.172, 9.299, 21.529], [-0.268, 2.588, 17.705], [-0.171, 1.326, 21.723], [5.079, 6.903, 23.537], [-0.171, 4.049, 21.53], [5.26, 6.387, 17.934], [8.576, 9.342, 23.484], [8.581, 0.807, 16.16], [-0.125, 5.262, 17.992], [1.809, 8.222, 16.174], [8.577, 1.65, 23.537], [8.615, 2.669, 19.676], [3.329, 8.048, 23.114], [6.827, 1.325, 21.723], [4.986, 1.175, 18.256], [5.077, 5.461, 22.015], [6.882, 4.976, 17.906], [1.513, 2.657, 19.641], [5.059, 5.206, 19.779], [8.608, 7.895, 19.628], [1.578, 6.901, 23.539], [1.607, 7.911, 19.343], [5.077, 0.212, 22.012], [8.578, 6.901, 23.538], [6.899, 7.586, 17.805], [1.752, 5.22, 19.695], [3.326, 4.047, 21.532], [-0.195, 9.022, 19.45], [6.828, 9.298, 21.527], [1.418, 6.716, 17.707], [3.326, 9.298, 21.53], [1.541, -0.106, 19.89], [1.576, 9.343, 23.487], [1.577, 0.212, 22.014], [-0.172, 6.576, 21.724], [8.578, 0.213, 22.012], [5.078, 1.652, 23.538], [5.077, 4.093, 23.489], [-0.276, -0.062, 18.046], [8.563, 5.202, 19.85], [6.828, 2.797, 23.114], [3.328, 1.325, 21.724], [7.468, 1.238, 14.061], [3.328, 6.574, 21.727], [6.826, 4.048, 21.53], [1.575, 4.092, 23.49], [6.821, 3.756, 19.498], [8.578, 5.462, 22.014], [6.822, 8.978, 19.402], [6.759, 2.379, 17.939], [5.103, -0.108, 19.904], [1.55, 1.124, 18.158], [3.292, 3.796, 19.397], [8.577, 4.091, 23.486], [5.063, 7.872, 19.499], [8.526, 1.23, 18.226], [5.078, 9.343, 23.486], [-0.132, 3.829, 19.43], [8.571, 6.406, 18.096], [3.328, 2.797, 23.114], [8.884, 5.904, 16.074], [8.063, 6.265, 12.703], [-0.319, 7.799, 17.631], [5.945, 10.208, 12.878], [7.444, 6.7, 14.729], [6.707, -0.187, 17.851], [-0.319, 4.147, 15.951], [9.826, 2.81, 11.55], [7.939, 8.662, 15.332], [3.196, 1.313, 15.139], [5.673, 5.925, 15.887], [5.019, 2.646, 19.696], [3.568, 3.586, 15.454], [3.066, 4.461, 16.341], [6.395, 10.051, 15.575], [3.187, 8.418, 16.315], [3.842, 4.77, 17.52], [5.865, 3.705, 16.166], [-0.232, 9.295, 13.809], [-0.232, 9.5, 15.857]]}, "notes_on_the_results": {"known_limit": "Where our DFT code holds a lanthanide's 4f shell in the core, it uses pslibrary's PAW files with an added f projector. That projector was set by agreement with VASP, so a repeat in VASP isn't wholly independent. "}, "run_times": ["melt and quench of 2 cells with the learned potential PET-MAD, 64 runs (164 atoms): 3,274 to 5,510 s each on 4 vCPUs (AMD EPYC).", "r²SCAN relaxation in our DFT code, 128 runs (164 atoms): 138 to 979 s each on 16 vCPUs (AMD EPYC, Intel Xeon).", "HSE06 single point in our DFT code, 4 runs (164 atoms): 504 to 807 s each on 16 vCPUs (AMD EPYC)."]}